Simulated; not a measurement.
{"formula": "Bi2O2Se", "space_group": "C2/c", "property": "point defect", "of": {"defect": "Bi on Se's site"}, "method": {"name": "HSE06 supercell at one k-point, with the atoms held where r²SCAN+rVV10 left them after a search in PBEsol, and corrected for its size", "program": "VASP 6.6.1, with our DFT code for the band gap and the permittivities, and pydefect 0.10.1 for the correction"}, "notes": ["Charges from +3 to −1 were calculated, in a supercell of 50 atoms whose images lie 9.7 Å apart. There, at one mean-value k-point, away from Γ, VASP relaxed 16 defect structures with PBEsol, and then, with r²SCAN+rVV10, the best at each charge that the defect held. A relaxation stops, often at its first step in the second functional, once it is predicted to gain under 4 meV more in the first or 8 meV in the second, and that gain is counted. One that runs out of steps may have up to 50 meV left. The size correction (after Kumagai and Oba) uses a static permittivity of 26 to 99 by axis.", "The remaining notes are on the crystal's structure and ground state.", "Without spin–orbit coupling, the gap in r²SCAN+rVV10 of a compound of Pb, Bi or Po can be far wider than the real one, as it is in PbTe and Bi₂Te₃.", "With spin–orbit coupling a gap in r²SCAN+rVV10 is usually too narrow, so it needn't be nearer the real one than the gap without."], "caution": "Some of these results are doubtful; see the notes after them.", "structure": {"cell": {"a": 9.985, "b": 6.789, "c": 6.963, "beta": 123.51}, "sites": [["Bi", "8f", 0.1355, 0.1845, 0.1679], ["O", "8f", 0.1146, 0.0965, 0.4808], ["Se", "4e", 0, 0.576, 0.25]], "relaxed_in": "r²SCAN+rVV10", "starting_structure": "a calculated one from the Alexandria database"}, "values": {"host_band_gap_eV": 1.61, "stable_charges": [3, 1, -1], "further_charges_may_be_stable": true, "transition_levels": [{"charges": "+3/+1", "above_valence_band_eV": 1.22, "below_conduction_band_eV": 0.39}, {"charges": "+1/-1", "above_valence_band_eV": 1.27, "below_conduction_band_eV": 0.34}]}, "ground_state": {"method": "r²SCAN+rVV10", "program": "our DFT code", "energy_above_hull_meV_per_atom": 127, "magnetic_order": "none"}, "repeats": [{"of": "the study of a defect in HSE06", "report": ["Our DFT code repeated one HSE06 run for each charge that counts, on the structure that was picked from VASP's runs, with its own PAW files. Counting from the valence-band top, it has (+3/+1) at 1.20 eV (1.22 eV); (+1/−1) at 1.28 eV (1.27 eV). VASP's values are in brackets. The gap, the step from the supercell's k-point to the true valence-band top and the permittivity weren't repeated. Our DFT code's orbitals weren't examined, so VASP's runs decide which states count."], "run_times": {"this_calculation": ["Our DFT code, HSE06 single point, 5 runs (50 atoms, 1 k-point): from 31 s (charged cell) to 4.4 min (spin-polarised) on 16 vCPUs, summing to 9.4 min.", "pydefect, finite-size charge corrections, 3 runs: 2 s each on 4 vCPUs (AMD EPYC), summing to 6 s.", "Our DFT code, r²SCAN+rVV10 single point with band energies (10 atoms, 100 k-points, bands at 26 k-points): 17 s on 4 vCPUs (Intel Xeon).", "Together these used 2.5 vCPU-hours."]}}], "notes_on_the_results": {"notes": ["VASP then ran HSE06 on four of the defect's structures and on the perfect cell, with the atoms held. Those are the states that were stable in r²SCAN or might become so, and the hybrid hasn't tested any other charge. The valence-band top is the perfect cell's highest level, moved by r²SCAN's step from its k-point to the true top, and the gap of 1.6 eV is HSE06's by our DFT code. These values leave out spin–orbit coupling, which narrows the ground state's gap by 0.18 eV.", "As the Fermi level rises through the gap, the defect's charge goes from +3 to +1, then −1. (+3/+1) lies 1.22 eV above the valence-band top and 0.39 eV below the conduction-band bottom. It takes more than one electron at once (negative U), and there the charge +2 lies 0.37 eV higher by a hydrogen-like estimate. (+1/−1) lies 1.27 eV above the valence-band top and 0.34 eV below the conduction-band bottom. It takes more than one electron at once (negative U), and there the charge 0 lies 0.22 eV higher.", "Counting from the valence-band top, the study from r²SCAN+rVV10's energies, in the same gap, has (+3/+1) at 1.16 eV; (+1/−1) at 1.23 eV.", "At a charge of −1, it has 6 Bi at 3.07 to 3.45 Å, 6 O at 3.46 to 3.62 Å and 2 Se at 3.69 Å, where Se had 6 Bi at 2.93 to 3.44 Å, 6 O at 3.43 to 3.53 Å and 2 Se at 3.63 Å. At a charge of +1, it has 2 Se at 2.87 to 3.48 Å, 6 Bi at 3.12 to 3.53 Å and 6 O at 3.27 to 3.63 Å, where Se had 6 Bi at 2.93 to 3.44 Å, 6 O at 3.43 to 3.53 Å and 1 Se at 3.63 Å, and lies 0.4 Å off the site. At a charge of +3, it has 4 O at 2.17 to 3.57 Å, 1 Se at 2.80 Å and 3 Bi at 2.99 to 3.62 Å, where Se had 6 Bi at 2.93 to 3.44 Å and 6 O at 3.43 to 3.53 Å (of which 3 Bi are now 3.54 to 4.25 Å away and 3 O are now 3.88 to 4.57 Å away), and lies 1.2 Å off the site, and one Bi atom has moved 1.3 Å away from the defect's site.", "No charge more positive than +3 was calculated, though it may reach one, so a level may be missing. Only the nearest neighbours are listed, so longer bonds may be left out.", "The remaining notes are on the crystal's structure and ground state.", "The crystal lies 127 meV per atom above another structure of this formula, one from the Materials Project in space group I4/mmm."], "on_the_method": {"known_error": "This sort of defect wasn't checked systematically, but donors' levels deeper than 0.1 eV were 0.3 eV from measured ones on average, and anion vacancies' 0.5 eV."}}, "run_times": {"this_property": ["Our DFT code, r²SCAN single point, 2 runs (10 atoms): 6 s (48 k-points) and 16 s (6×6×6 k-mesh) on 4 vCPUs (AMD EPYC).", "Our DFT code, r²SCAN single point with band energies, 3 runs (10 atoms, 48 k-points): from 7 s (bands at 48 k-points) to 12 s (bands at 98 k-points) on 4 vCPUs (AMD EPYC), summing to 26 s.", "Our DFT code, HSE06 single point with band energies (10 atoms, 80 k-points, bands at 8 k-points): 2.4 min on 16 vCPUs (AMD EPYC).", "Our DFT code, r²SCAN single point with band energies (10 atoms, 100 k-points, bands at 4 k-points): 19 s on 4 vCPUs (AMD EPYC).", "Our DFT code, r²SCAN DFPT Γ-point phonons, permittivity and Born charges with their ground state (10 atoms, 80 k-points, further k-points of its own for the field's response): 72 s on 16 vCPUs (AMD EPYC).", "pydefect, finite-size charge corrections, 19 runs: 2 to 4 s each on 4 vCPUs, summing to 42 s.", "Its runs, timed or not, include those on the perfect crystal, and the semilocal search for the defect's structures."]}}